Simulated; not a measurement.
{"formula": "BaGe2O5", "space_group": "Cmce", "property": "spin–orbit splittings at the band edges", "method": {"name": "r²SCAN with spin–orbit coupling", "program": "dft", "known_error": "In our tests on 11 semiconductors with no atom heavier than tellurium, r²SCAN's split-off energies were typically 5% under the measured ones (in Carrier and Wei, arXiv:cond-mat/0403409), while its gaps are usually too narrow, and its spin splittings have had only one test against measurement (Sakano et al., arXiv:1205.3005)."}, "notes": ["The bands, and so the gap, were made self-consistent with spin–orbit coupling, with no atom moved.", "The crystal has an inversion, which with time reversal keeps every level twofold, so no band's spins are split.", "The remaining notes are on the crystal's structure and ground state.", "The measured crystal that matches it was made under high pressure, and may be only metastable at normal pressure.", "The gap in r²SCAN is typically 20 to 30% too narrow, by our tests."], "values": {"r²SCAN_gap_without_the_coupling_eV": 2.77, "r²SCAN_gap_with_the_coupling_eV": 2.77, "valence_top_at": "Γ", "conduction_bottom_at": "Γ", "valence_spin_splitting_meV": 0, "valence_spin_splitting_coefficient_α_eV_Å": 0, "conduction_spin_splitting_meV": 0, "conduction_spin_splitting_coefficient_α_eV_Å": 0}, "structure": {"cell": {"a": 5.546, "b": 9.874, "c": 14.358}, "sites": [["Ba", "8f", 0, 0.1627, 0.0807], ["Ge", "8f", 0, -0.0043, 0.3591], ["Ge", "8f", 0, 0.1723, 0.8176], ["O", "8e", 0.25, 0.2535, 0.25], ["O", "8f", 0, -0.0057, 0.2386], ["O", "8f", 0, 0.1674, 0.3989], ["O", "16g", 0.2437, 0.0905, 0.9063]], "relaxed_in": "r²SCAN", "starting_structure": "a measured one from the Crystallography Open Database"}, "ground_state": {"method": "r²SCAN", "program": "dft", "energy_above_hull_meV_per_atom": 29, "magnetic_order": "none"}, "notes_on_the_results": {"notes": ["Without the coupling, neither edge is a threefold level that lies clear of the other bands, so no split-off energy is given."]}, "run_times": {"this_property": ["r²SCAN+SOC single point with band energies (32 atoms, 32 k-points, with a search for the band edges): 17 min on 16 vCPUs (AMD EPYC)."]}}